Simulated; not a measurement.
{"material": "amorphous In₀.₉P₀.₁O₁.₆ on Si", "family": "amorphous insulators on silicon, germanium and other cubic channels", "design": {"channel": "Si", "host": "In", "guest": "P", "share": 0.1, "nitrogen": 0}, "what": "one periodic stack of amorphous In₀.₉P₀.₁O₁.₆ and Si(001), with two interfaces", "formula": "In45O96P5Si88", "method": "A stack is periodic, with two abrupt interfaces on Si(001), and has no native oxide, interlayer, hydrogen or fixed charge. The insulator has just enough extra anions to take the electrons of the faces' cut bonds. The insulator was melted and quenched between the faces by the learned potential PET-MAD, with every mass set to 25 u, under restraints that keep the channel whole, its back bonds free of anions, the anions apart and the film unpolarised. Then r²SCAN relaxed it for up to about eight steps at one k-point, with the channel's inner planes held, and lined up the two sides by the potentials at their atoms. The insulator's edges are medians over 6 cells of the glass alone, which PET-MAD quenched and r²SCAN relaxed. They are from PBE0 with 1/ε∞ of exact exchange, in one snapshot of PET-MAD's zero-point and 300 K vibrations. The channel's edges are HSE06's at r²SCAN's lattice, with the valence edge raised as spin–orbit coupling raises r²SCAN's. The code is our DFT code, but for the channel's lattice and spin–orbit shift and the glass's ε∞, which are VASP's.", "check_against_measurements": {"summary": "This method failed its check, against internal photoemission from one group on 12 channels and photoemission from seven groups on silicon. Between channels, a change in the insulator's conduction edge over the channel's valence edge was 0.68 eV off (root mean square), where 0.5 was allowed and predicting no change gives 0.70. A change of insulator was 0.69 eV off for electrons, against 0.64, and 0.87 for holes, against 0.92. Without silica, both were about twice as far off as predicting no change. Against internal photoemission, the conduction edges of insulators other than silica lay 0.5 eV too low on silicon, on average, and 0.5 eV too high on germanium. Barriers for holes were 0.7 eV too high on average, and Al₂O₃'s and HfO₂'s on silicon 0.9 to 2.3 eV too high. Nine of the alloy channels weren't compared, SiGe among them. The channel's gap, which the barrier for electrons subtracts, is unchecked, as are the density, the permittivity and the bonds.", "properties": {}}, "caveats": ["The potential feels no long-range field, and it sets where the ions near the interface end up, and so the interface's dipole. Melting eight pairs again in r²SCAN moved their mean barriers by up to 0.7 eV, and the standard errors leave that out.", "A stack has a gap if r²SCAN gives it over 0.3 eV at its one k-point. The others are averaged in, and the mean is unsound if they are the majority.", "By our own rule, a cell is partly crystallised if its cations' strongest Bragg peak is over half a perfect crystal's. Glassy ones have 0.15 to 0.4 of it, and some lie between.", "The hybrid's gaps of these glasses can miss those of real films by about 2 eV either way. Silica's is 9.9 eV against a measured 8.9 (Afanas'ev and Stesmans, 2000)."], "this_stack": {"electron_barrier_ev": null, "hole_barrier_ev": null, "r2scan_gap_at_one_k_point_ev": 0.03}, "mean_of_all_stacks": {"electron_barrier_ev": null, "hole_barrier_ev": null, "percent_with_a_gap": 20.0}, "partly_crystallised": false, "strongest_bragg_peak_of_the_cations": 0.187, "mean_atom_of_the_channel_faces": {"bonds_to_insulator_anions": 2.125, "bonds_to_insulator_cations": 0.0, "bonds_along_the_face": 0.0, "share_with_under_four_bonds": 0.0}, "largest_force_left_ev_angstrom": 0.197, "quench_ps": 14.4, "structure_from_learned_potential": {"lattice_angstrom": [[10.88, 0.0, 0.0], [0.0, 10.88, 0.0], [0.0, 0.0, 33.629]], "sites_fractional": [["Si", 0.9717, 0.9795, 0.4067], ["Si", 0.2884, 0.2721, 0.404], ["Si", 0.0262, 0.5122, 0.4042], ["Si", 0.2336, 0.7199, 0.411], ["Si", 0.5115, 0.0241, 0.4012], ["Si", 0.7246, 0.2265, 0.4065], ["Si", 0.4909, 0.4834, 0.4036], ["Si", 0.7426, 0.7951, 0.415], ["Si", 0.1339, 0.3704, 0.3652], ["Si", 0.3752, 0.1289, 0.3608], ["Si", 0.1249, 0.8704, 0.3693], ["Si", 0.3758, 0.6256, 0.3656], ["Si", 0.6284, 0.3722, 0.3637], ["Si", 0.8736, 0.1255, 0.3653], ["Si", 0.6212, 0.8793, 0.3642], ["Si", 0.8818, 0.6119, 0.3641], ["Si", 0.0013, 0.25, 0.3252], ["Si", 0.2454, 0.9962, 0.3253], ["Si", 0.0006, 0.7525, 0.325], ["Si", 0.2519, 0.5008, 0.324], ["Si", 0.5029, 0.252, 0.3221], ["Si", 0.7505, 0.0012, 0.3237], ["Si", 0.4992, 0.7496, 0.3246], ["Si", 0.7509, 0.497, 0.3232], ["Si", 0.125, 0.125, 0.2831], ["Si", 0.375, 0.375, 0.2831], ["Si", 0.125, 0.625, 0.2831], ["Si", 0.375, 0.875, 0.2831], ["Si", 0.625, 0.125, 0.2831], ["Si", 0.875, 0.375, 0.2831], ["Si", 0.625, 0.625, 0.2831], ["Si", 0.875, 0.875, 0.2831], ["Si", 0.0, 0.0, 0.2426], ["Si", 0.25, 0.25, 0.2426], ["Si", 0.0, 0.5, 0.2426], ["Si", 0.25, 0.75, 0.2426], ["Si", 0.5, 0.0, 0.2426], ["Si", 0.75, 0.25, 0.2426], ["Si", 0.5, 0.5, 0.2426], ["Si", 0.75, 0.75, 0.2426], ["Si", 0.125, 0.375, 0.2022], ["Si", 0.375, 0.125, 0.2022], ["Si", 0.125, 0.875, 0.2022], ["Si", 0.375, 0.625, 0.2022], ["Si", 0.625, 0.375, 0.2022], ["Si", 0.875, 0.125, 0.2022], ["Si", 0.625, 0.875, 0.2022], ["Si", 0.875, 0.625, 0.2022], ["Si", 0.0, 0.25, 0.1618], ["Si", 0.25, 0.0, 0.1618], ["Si", 0.0, 0.75, 0.1618], ["Si", 0.25, 0.5, 0.1618], ["Si", 0.5, 0.25, 0.1618], ["Si", 0.75, 0.0, 0.1618], ["Si", 0.5, 0.75, 0.1618], ["Si", 0.75, 0.5, 0.1618], ["Si", 0.125, 0.125, 0.1213], ["Si", 0.375, 0.375, 0.1213], ["Si", 0.125, 0.625, 0.1213], ["Si", 0.375, 0.875, 0.1213], ["Si", 0.625, 0.125, 0.1213], ["Si", 0.875, 0.375, 0.1213], ["Si", 0.625, 0.625, 0.1213], ["Si", 0.875, 0.875, 0.1213], ["Si", 0.0043, 0.9919, 0.0812], ["Si", 0.2488, 0.2509, 0.0783], ["Si", 0.9927, 0.5059, 0.0818], ["Si", 0.2541, 0.7486, 0.0794], ["Si", 0.4958, 0.0011, 0.0798], ["Si", 0.7514, 0.2526, 0.0803], ["Si", 0.5006, 0.4979, 0.0795], ["Si", 0.7491, 0.7538, 0.0796], ["Si", 0.1164, 0.3878, 0.0406], ["Si", 0.3792, 0.1271, 0.0363], ["Si", 0.13, 0.8726, 0.0381], ["Si", 0.3767, 0.6209, 0.0377], ["Si", 0.6298, 0.3784, 0.0378], ["Si", 0.8709, 0.1122, 0.0438], ["Si", 0.6175, 0.8741, 0.039], ["Si", 0.8772, 0.6322, 0.0383], ["Si", 0.9933, 0.1941, 0.9946], ["Si", 0.2296, 0.0211, 0.9976], ["Si", 0.0297, 0.7257, 0.997], ["Si", 0.2297, 0.5133, 0.9995], ["Si", 0.5346, 0.2284, 0.9969], ["Si", 0.7331, 0.0133, 0.002], ["Si", 0.5173, 0.7291, 0.9978], ["Si", 0.7314, 0.5303, 0.9984], ["O", 0.4635, 0.8539, 0.6226], ["In", 0.5501, 0.9064, 0.4881], ["In", 0.1798, 0.5593, 0.7053], ["In", 0.9928, 0.3242, 0.6495], ["O", 0.0662, 0.008, 0.8799], ["O", 0.4757, 0.376, 0.8379], ["O", 0.5927, 0.7838, 0.8992], ["In", 0.4417, 0.7952, 0.6809], ["In", 0.5652, 0.826, 0.5715], ["O", 0.2048, 0.4026, 0.7467], ["O", 0.1352, 0.6209, 0.6382], ["O", 0.8349, 0.3875, 0.7756], ["O", 0.7453, 0.6803, 0.6575], ["O", 0.9483, 0.4627, 0.4403], ["In", 0.8667, 0.3383, 0.9226], ["In", 0.1278, 0.0485, 0.6548], ["In", 0.1186, 0.1552, 0.4776], ["O", 0.2778, 0.7356, 0.7063], ["O", 0.5275, 0.9883, 0.9317], ["In", 0.2218, 0.2135, 0.7333], ["P", 0.5025, 0.4806, 0.8089], ["O", 0.7907, 0.8861, 0.6271], ["In", 0.8093, 0.5317, 0.6901], ["O", 0.6206, 0.12, 0.4137], ["O", 0.4727, 0.2153, 0.6742], ["O", 0.3498, 0.2096, 0.8897], ["In", 0.0133, 0.856, 0.8338], ["O", 0.0335, 0.3011, 0.5053], ["In", 0.0706, 0.1291, 0.8286], ["In", 0.4278, 0.9035, 0.8241], ["O", 0.903, 0.0324, 0.8111], ["In", 0.7265, 0.772, 0.8562], ["O", 0.6461, 0.4227, 0.6979], ["In", 0.943, 0.0367, 0.749], ["O", 0.6281, 0.8638, 0.8122], ["In", 0.2096, 0.6191, 0.8161], ["In", 0.3161, 0.7363, 0.5125], ["O", 0.0174, 0.338, 0.0047], ["O", 0.3407, 0.4764, 0.6783], ["O", 0.2919, 0.7585, 0.4531], ["O", 0.3835, 0.8723, 0.8875], ["O", 0.6464, 0.9685, 0.5381], ["O", 0.2995, 0.0945, 0.6196], ["O", 0.0033, 0.1563, 0.6183], ["In", 0.3927, 0.2049, 0.827], ["O", 0.0928, 0.7001, 0.8589], ["O", 0.132, 0.6203, 0.9854], ["In", 0.9003, 0.9998, 0.9171], ["O", 0.4549, 0.9713, 0.4422], ["O", 0.3898, 0.9078, 0.5336], ["O", 0.4691, 0.1862, 0.5514], ["In", 0.2475, 0.8731, 0.7495], ["O", 0.7879, 0.6614, 0.4], ["P", 0.4916, 0.8603, 0.9188], ["In", 0.4812, 0.504, 0.7165], ["O", 0.0166, 0.035, 0.4481], ["In", 0.7094, 0.0528, 0.8237], ["O", 0.4518, 0.786, 0.9564], ["P", 0.0513, 0.7351, 0.6446], ["In", 0.3681, 0.3804, 0.917], ["O", 0.7768, 0.503, 0.5192], ["O", 0.8027, 0.8972, 0.7319], ["In", 0.7923, 0.4283, 0.5769], ["O", 0.9991, 0.4671, 0.826], ["O", 0.0069, 0.4669, 0.9017], ["O", 0.7577, 0.2665, 0.4508], ["In", 0.6566, 0.1523, 0.5608], ["O", 0.2602, 0.4244, 0.9631], ["O", 0.125, 0.1281, 0.9913], ["O", 0.7554, 0.1937, 0.6956], ["O", 0.8166, 0.4059, 0.6398], ["O", 0.8635, 0.7367, 0.8084], ["O", 0.5436, 0.6831, 0.7173], ["In", 0.6984, 0.2978, 0.7453], ["O", 0.793, 0.5954, 0.8748], ["O", 0.0591, 0.8881, 0.7699], ["O", 0.6513, 0.1324, 0.7706], ["O", 0.4448, 0.9127, 0.7604], ["O", 0.3868, 0.3801, 0.415], ["O", 0.1096, 0.8566, 0.6348], ["In", 0.2573, 0.0362, 0.8971], ["O", 0.3922, 0.561, 0.7985], ["O", 0.5037, 0.2709, 0.9509], ["O", 0.5528, 0.5365, 0.4428], ["O", 0.1277, 0.6153, 0.4186], ["In", 0.3251, 0.305, 0.6445], ["O", 0.0551, 0.1963, 0.7688], ["O", 0.7556, 0.0774, 0.8834], ["O", 0.6486, 0.1316, 0.9862], ["In", 0.6536, 0.2868, 0.6501], ["O", 0.8629, 0.8821, 0.4189], ["P", 0.0684, 0.4163, 0.8626], ["O", 0.2034, 0.4521, 0.8581], ["O", 0.702, 0.3243, 0.8932], ["In", 0.497, 0.0804, 0.7346], ["O", 0.6175, 0.3487, 0.5917], ["In", 0.0122, 0.2194, 0.5609], ["In", 0.6547, 0.7921, 0.7527], ["In", 0.8685, 0.3677, 0.4852], ["In", 0.4575, 0.3919, 0.5465], ["O", 0.2732, 0.7993, 0.8073], ["In", 0.9637, 0.6655, 0.9038], ["In", 0.0217, 0.4033, 0.7617], ["O", 0.8179, 0.25, 0.5474], ["O", 0.5636, 0.9602, 0.6899], ["In", 0.6396, 0.6026, 0.4904], ["O", 0.8834, 0.8392, 0.8824], ["O", 0.2564, 0.0622, 0.8307], ["O", 0.293, 0.3821, 0.5903], ["O", 0.9905, 0.4538, 0.6988], ["O", 0.7814, 0.4852, 0.9539], ["O", 0.6782, 0.7787, 0.4589], ["O", 0.5196, 0.7222, 0.5198], ["In", 0.5917, 0.1555, 0.9065], ["O", 0.0063, 0.407, 0.5887], ["O", 0.9799, 0.7679, 0.9538], ["In", 0.6431, 0.5071, 0.904], ["O", 0.9635, 0.039, 0.6892], ["O", 0.6243, 0.6299, 0.9837], ["O", 0.9998, 0.722, 0.6867], ["O", 0.6133, 0.5589, 0.8235], ["O", 0.5452, 0.4196, 0.7687], ["O", 0.2615, 0.2052, 0.4454], ["O", 0.1861, 0.6567, 0.5444], ["O", 0.0448, 0.2774, 0.867], ["In", 0.7726, 0.0107, 0.6741], ["In", 0.81, 0.5472, 0.8089], ["O", 0.9364, 0.7085, 0.6147], ["O", 0.0877, 0.6117, 0.7626], ["O", 0.2613, 0.9746, 0.9536], ["O", 0.6575, 0.1019, 0.6226], ["O", 0.7245, 0.7101, 0.5839], ["O", 0.1627, 0.2509, 0.6737], ["O", 0.7863, 0.6278, 0.7447], ["P", 0.7946, 0.7482, 0.6214], ["In", 0.1624, 0.5184, 0.5813], ["In", 0.9436, 0.7437, 0.7478], ["O", 0.5243, 0.0754, 0.846], ["In", 0.3204, 0.0708, 0.5563], ["O", 0.8017, 0.9502, 0.9654], ["O", 0.2429, 0.0286, 0.7101], ["O", 0.386, 0.203, 0.7647], ["In", 0.4783, 0.0469, 0.6386], ["O", 0.4653, 0.5337, 0.9071], ["O", 0.1471, 0.0977, 0.5362], ["O", 0.9359, 0.1847, 0.9487]]}, "structure_after_r2scan": {"lattice_angstrom": [[10.88, 0.0, 0.0], [0.0, 10.88, 0.0], [0.0, 0.0, 33.629]], "sites_fractional": [["Si", 0.9757, 0.979, 0.407], ["Si", 0.2863, 0.2736, 0.4046], ["Si", 0.0249, 0.5157, 0.4049], ["Si", 0.2348, 0.7217, 0.4108], ["Si", 0.5122, 0.0259, 0.4013], ["Si", 0.7263, 0.2266, 0.4063], ["Si", 0.491, 0.4833, 0.4045], ["Si", 0.7439, 0.7985, 0.4146], ["Si", 0.1317, 0.3718, 0.3662], ["Si", 0.3736, 0.1299, 0.3616], ["Si", 0.1265, 0.8709, 0.3685], ["Si", 0.377, 0.6262, 0.3655], ["Si", 0.6293, 0.3733, 0.3636], ["Si", 0.8761, 0.1255, 0.3652], ["Si", 0.6208, 0.8817, 0.3641], ["Si", 0.8803, 0.6127, 0.3643], ["Si", 0.0022, 0.2509, 0.3252], ["Si", 0.2465, 0.9972, 0.3251], ["Si", 0.9998, 0.7511, 0.3254], ["Si", 0.2515, 0.5004, 0.3247], ["Si", 0.5025, 0.2521, 0.3228], ["Si", 0.7513, 0.0018, 0.324], ["Si", 0.5004, 0.7503, 0.3247], ["Si", 0.7514, 0.4979, 0.3231], ["Si", 0.125, 0.125, 0.2831], ["Si", 0.375, 0.375, 0.2831], ["Si", 0.125, 0.625, 0.2831], ["Si", 0.375, 0.875, 0.2831], ["Si", 0.625, 0.125, 0.2831], ["Si", 0.875, 0.375, 0.2831], ["Si", 0.625, 0.625, 0.2831], ["Si", 0.875, 0.875, 0.2831], ["Si", 0.0, 0.0, 0.2426], ["Si", 0.25, 0.25, 0.2426], ["Si", 0.0, 0.5, 0.2426], ["Si", 0.25, 0.75, 0.2426], ["Si", 0.5, 0.0, 0.2426], ["Si", 0.75, 0.25, 0.2426], ["Si", 0.5, 0.5, 0.2426], ["Si", 0.75, 0.75, 0.2426], ["Si", 0.125, 0.375, 0.2022], ["Si", 0.375, 0.125, 0.2022], ["Si", 0.125, 0.875, 0.2022], ["Si", 0.375, 0.625, 0.2022], ["Si", 0.625, 0.375, 0.2022], ["Si", 0.875, 0.125, 0.2022], ["Si", 0.625, 0.875, 0.2022], ["Si", 0.875, 0.625, 0.2022], ["Si", 0.0, 0.25, 0.1618], ["Si", 0.25, 0.0, 0.1618], ["Si", 0.0, 0.75, 0.1618], ["Si", 0.25, 0.5, 0.1618], ["Si", 0.5, 0.25, 0.1618], ["Si", 0.75, 0.0, 0.1618], ["Si", 0.5, 0.75, 0.1618], ["Si", 0.75, 0.5, 0.1618], ["Si", 0.125, 0.125, 0.1213], ["Si", 0.375, 0.375, 0.1213], ["Si", 0.125, 0.625, 0.1213], ["Si", 0.375, 0.875, 0.1213], ["Si", 0.625, 0.125, 0.1213], ["Si", 0.875, 0.375, 0.1213], ["Si", 0.625, 0.625, 0.1213], ["Si", 0.875, 0.875, 0.1213], ["Si", 0.0039, 0.9932, 0.0816], ["Si", 0.2477, 0.2517, 0.0789], ["Si", 0.9925, 0.5057, 0.0823], ["Si", 0.2536, 0.7492, 0.0798], ["Si", 0.4952, 0.0019, 0.0801], ["Si", 0.7502, 0.2538, 0.0805], ["Si", 0.5002, 0.4988, 0.0798], ["Si", 0.7492, 0.7537, 0.0799], ["Si", 0.1182, 0.3883, 0.0423], ["Si", 0.3774, 0.1292, 0.0371], ["Si", 0.129, 0.8733, 0.0389], ["Si", 0.3774, 0.6232, 0.0382], ["Si", 0.6276, 0.3789, 0.0376], ["Si", 0.8712, 0.1147, 0.0447], ["Si", 0.6178, 0.8755, 0.0397], ["Si", 0.8781, 0.6326, 0.0387], ["Si", 0.9933, 0.1957, 0.9951], ["Si", 0.2297, 0.0211, 0.9992], ["Si", 0.0302, 0.7273, 0.9977], ["Si", 0.2299, 0.515, 0.0014], ["Si", 0.5319, 0.228, 0.9972], ["Si", 0.7334, 0.0152, 0.0034], ["Si", 0.5192, 0.7302, 0.999], ["Si", 0.7325, 0.5306, 0.9994], ["O", 0.4686, 0.8555, 0.6255], ["In", 0.5496, 0.9116, 0.4888], ["In", 0.1702, 0.5572, 0.7085], ["In", 0.964, 0.2979, 0.6603], ["O", 0.065, 0.014, 0.8836], ["O", 0.4695, 0.3821, 0.843], ["O", 0.5938, 0.7744, 0.9], ["In", 0.4027, 0.7152, 0.6653], ["In", 0.5599, 0.829, 0.5724], ["O", 0.2016, 0.4059, 0.7485], ["O", 0.1318, 0.6243, 0.6384], ["O", 0.8375, 0.3771, 0.7853], ["O", 0.7435, 0.6924, 0.6589], ["O", 0.9509, 0.4735, 0.4429], ["In", 0.8665, 0.343, 0.9219], ["In", 0.1334, 0.052, 0.6566], ["In", 0.1238, 0.1484, 0.4801], ["O", 0.2574, 0.7316, 0.7066], ["O", 0.5447, 0.9837, 0.9317], ["In", 0.2151, 0.2164, 0.7361], ["P", 0.5019, 0.4813, 0.8127], ["O", 0.7959, 0.8972, 0.6286], ["In", 0.811, 0.5407, 0.6895], ["O", 0.6216, 0.1218, 0.4135], ["O", 0.4722, 0.2218, 0.6779], ["O", 0.3174, 0.2193, 0.8909], ["In", 0.0088, 0.8621, 0.8344], ["O", 0.0282, 0.291, 0.5049], ["In", 0.0714, 0.1349, 0.8329], ["In", 0.4245, 0.9169, 0.8256], ["O", 0.9052, 0.0338, 0.8139], ["In", 0.7229, 0.7789, 0.8546], ["O", 0.6434, 0.4301, 0.7001], ["In", 0.9478, 0.036, 0.7521], ["O", 0.6245, 0.8816, 0.8129], ["In", 0.2081, 0.6266, 0.817], ["In", 0.3178, 0.7367, 0.5125], ["O", 0.0226, 0.3378, 0.006], ["O", 0.3492, 0.4964, 0.681], ["O", 0.293, 0.76, 0.4529], ["O", 0.3896, 0.8763, 0.8892], ["O", 0.6422, 0.9729, 0.5392], ["O", 0.3042, 0.0952, 0.6233], ["O", 0.0026, 0.156, 0.6197], ["In", 0.3815, 0.2123, 0.8315], ["O", 0.0971, 0.7131, 0.8604], ["O", 0.1329, 0.6219, 0.9868], ["In", 0.8998, 0.0021, 0.919], ["O", 0.4552, 0.974, 0.4423], ["O", 0.3865, 0.909, 0.5338], ["O", 0.4674, 0.1919, 0.5518], ["In", 0.2539, 0.8731, 0.748], ["O", 0.7861, 0.6631, 0.3998], ["P", 0.4981, 0.8585, 0.9196], ["In", 0.4855, 0.5163, 0.7247], ["O", 0.0269, 0.0293, 0.4482], ["In", 0.7094, 0.0664, 0.8245], ["O", 0.4557, 0.7873, 0.9576], ["P", 0.0465, 0.7358, 0.6465], ["In", 0.363, 0.3835, 0.9182], ["O", 0.7736, 0.5043, 0.5187], ["O", 0.8057, 0.8991, 0.7334], ["In", 0.796, 0.4336, 0.577], ["O", 0.0024, 0.4808, 0.8297], ["O", 0.0081, 0.4771, 0.9051], ["O", 0.7628, 0.2682, 0.45], ["In", 0.6537, 0.1553, 0.563], ["O", 0.2602, 0.4221, 0.9661], ["O", 0.121, 0.1223, 0.9898], ["O", 0.7872, 0.223, 0.6913], ["O", 0.8158, 0.418, 0.6393], ["O", 0.8631, 0.7384, 0.8104], ["O", 0.5252, 0.6999, 0.7166], ["In", 0.7157, 0.3087, 0.7452], ["O", 0.7925, 0.6016, 0.876], ["O", 0.0616, 0.8854, 0.7703], ["O", 0.6612, 0.1435, 0.7692], ["O", 0.4439, 0.9388, 0.7617], ["O", 0.3855, 0.3818, 0.4148], ["O", 0.1036, 0.8592, 0.639], ["In", 0.2547, 0.0356, 0.9004], ["O", 0.391, 0.556, 0.7983], ["O", 0.4964, 0.2633, 0.9508], ["O", 0.5513, 0.5362, 0.444], ["O", 0.1282, 0.6188, 0.4177], ["In", 0.3222, 0.3146, 0.6488], ["O", 0.0553, 0.2005, 0.773], ["O", 0.7631, 0.0881, 0.8842], ["O", 0.6479, 0.1329, 0.9873], ["In", 0.6475, 0.3016, 0.6508], ["O", 0.8662, 0.8823, 0.4186], ["P", 0.0684, 0.4257, 0.8661], ["O", 0.2044, 0.4575, 0.8619], ["O", 0.6988, 0.3329, 0.8949], ["In", 0.4951, 0.1097, 0.7367], ["O", 0.6157, 0.3623, 0.592], ["In", 0.0112, 0.2253, 0.5631], ["In", 0.6187, 0.8443, 0.744], ["In", 0.8699, 0.3698, 0.4855], ["In", 0.4555, 0.3946, 0.5506], ["O", 0.2884, 0.796, 0.8047], ["In", 0.9619, 0.674, 0.9039], ["In", 0.0186, 0.4094, 0.7663], ["O", 0.8155, 0.2522, 0.5496], ["O", 0.5928, 0.9892, 0.6968], ["In", 0.6443, 0.61, 0.4894], ["O", 0.8785, 0.8446, 0.8831], ["O", 0.2606, 0.0529, 0.8341], ["O", 0.2968, 0.3921, 0.594], ["O", 0.9847, 0.4473, 0.7022], ["O", 0.7828, 0.4867, 0.9552], ["O", 0.68, 0.7833, 0.4588], ["O", 0.5206, 0.7242, 0.5192], ["In", 0.6008, 0.1588, 0.9083], ["O", 0.0011, 0.4119, 0.5852], ["O", 0.983, 0.7734, 0.9546], ["In", 0.6413, 0.5184, 0.9054], ["O", 0.9686, 0.056, 0.6919], ["O", 0.627, 0.6324, 0.985], ["O", 0.9908, 0.7138, 0.6878], ["O", 0.6076, 0.5628, 0.829], ["O", 0.5547, 0.419, 0.7741], ["O", 0.2585, 0.2101, 0.4464], ["O", 0.1921, 0.6554, 0.5453], ["O", 0.0365, 0.2876, 0.8699], ["In", 0.78, 0.0261, 0.6753], ["In", 0.8048, 0.5501, 0.8104], ["O", 0.934, 0.7144, 0.6156], ["O", 0.0815, 0.6124, 0.7656], ["O", 0.2732, 0.9733, 0.9564], ["O", 0.6545, 0.1154, 0.6254], ["O", 0.7249, 0.7211, 0.585], ["O", 0.159, 0.2554, 0.676], ["O", 0.796, 0.6093, 0.7469], ["P", 0.7934, 0.7595, 0.6226], ["In", 0.1572, 0.5191, 0.5825], ["In", 0.9323, 0.7459, 0.7498], ["O", 0.5269, 0.0966, 0.8493], ["In", 0.3243, 0.0703, 0.5607], ["O", 0.8016, 0.9505, 0.967], ["O", 0.2415, 0.0344, 0.7119], ["O", 0.3756, 0.2143, 0.7698], ["In", 0.4825, 0.0394, 0.6457], ["O", 0.4639, 0.5361, 0.9138], ["O", 0.1524, 0.1048, 0.5395], ["O", 0.929, 0.1906, 0.9505]]}, "definitions": "The barrier for holes is the channel's valence edge less the insulator's, and that for electrons is the insulator's conduction edge less the channel's. By our own rule, the glass's valence edge passes over one filled level for every 20 anions, which in oxides usually puts it 0.2 to 0.7 eV under the highest, and with nitrogen can put it further. Its conduction edge passes over up to as many empty levels that are spread over fewer than ten atoms.", "notes_on_the_results": {"why_null": "Most of this design's stacks have no gap, so charge can cross their interfaces and pin the line-up. The mean barriers are left null, as are those of each stack with no gap."}, "run_times": ["r²SCAN and HSE06 on the channel's crystal in our DFT code (8 atoms): 26 s on 16 vCPUs (Intel Xeon).", "melt, quench and vibrations of the glass with PET-MAD, 6 runs (114 atoms): 1,797 to 3,970 s each on 4 vCPUs (AMD EPYC).", "r²SCAN relaxation of the glass in our DFT code, 6 runs (114 atoms): 369 to 705 s each on 16 vCPUs (AMD EPYC, Intel Xeon).", "levels of the glass in our DFT code, once with HSE06 and twice with dielectric-dependent PBE0, 6 runs (114 atoms): 285 to 582 s each on 16 vCPUs (AMD EPYC).", "melt and quench of the insulator on the channel with PET-MAD, 10 runs (234 atoms): 778 to 1,244 s each on 16 vCPUs (AMD EPYC).", "r²SCAN relaxation of the stack in our DFT code, 10 runs (234 atoms): 171 to 320 s each on 16 vCPUs (AMD EPYC, Intel Xeon)."]}